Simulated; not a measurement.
{"formula": "Ra4Au3", "space_group": "C2/m", "property": "electric field gradients and quadrupole couplings", "method": {"name": "r²SCAN", "program": "dft", "known_error": "These runs use's own PAW data, which differ from the ground state's."}, "notes": ["The gradients are for atoms at rest. Vzz is the tensor's principal value of largest size. A coupling is the size of eQVzz/h, for the isotope's tabulated quadrupole moment Q (Stone, IAEA, INDC(NDS)-0833, 2021). A site's number counts its element's sites in the structure's order.", "Spin–orbit coupling is left out, which can move the gradients at and beside Au. In our tests it moved some heavy elements' by next to nothing, and Bi's in Bi₂Se₃ by over half.", "We haven't compared a gradient at Ra1 and Ra2 with measurement, so the known error doesn't cover it.", "The remaining notes are on the crystal's structure and ground state.", "Nearly all the compounds of Ra from which the hull is built are copies of like elements' compounds, so a missing competing phase is likelier than usual."], "caution": "Some of these results are doubtful; see the notes after them.", "structure": {"cell": {"a": 17.734, "b": 4.893, "c": 8.399, "beta": 118.36}, "sites": [["Ra", "4i", 0.1303, 0, 0.8036], ["Ra", "4i", 0.3716, 0, 0.7127], ["Au", "2a", 0, 0, 0], ["Au", "4i", 0.255, 0, 0.2549]], "relaxed_in": "r²SCAN", "starting_structure": "a guess, made by putting other elements into another crystal's structure, with its cell estimated from like compounds, by learned potentials and a fit to DFT's volumes"}, "values": {"sites": {"Ra1": {"Vzz_1e21_V_per_m2": -8.68, "asymmetry": 0.34}, "Ra2": {"Vzz_1e21_V_per_m2": 9.26, "asymmetry": 0.11}, "Au1": {"Vzz_1e21_V_per_m2": 1.19, "asymmetry": 0.92, "Vzz_axis": "at 40° to its shortest bond (to Ra)", "isotope": "197Au", "quadrupole_coupling_size_MHz": 15.7, "highest_NQR_line_MHz": 8.87}, "Au2": {"Vzz_1e21_V_per_m2": 2.23, "asymmetry": 0.17, "Vzz_axis": "at 53° to its shortest bond (to Ra)", "isotope": "197Au", "quadrupole_coupling_size_MHz": 29.5, "highest_NQR_line_MHz": 14.8}}}, "ground_state": {"method": "r²SCAN", "program": "dft", "energy_above_hull_meV_per_atom": 8, "magnetic_order": "none"}, "notes_on_the_results": {"notes": ["At Au1, a coarser mesh of k-points changes the gradient by 9%.", "At Au2, a coarser mesh of k-points changes the gradient by 6%.", "By Löwdin's projections in the DFT code, Au1's d orbitals hold 9.74 electrons, and dxy + dx²−y² − (dxz + dyz)/2 − dz² is 0.00, with z along the axis of Vzz; Au2's d orbitals hold 9.73 electrons, and dxy + dx²−y² − (dxz + dyz)/2 − dz² is −0.01, with z along the axis of Vzz. These counts move charge from anions to cations, so they compare only between sites with like neighbours, and to about 0.03 electron. A positive imbalance makes Vzz more positive, but uneven p orbitals, which aren't counted, often outweigh it.", "The gradient at Au1 and Au2 is less sure than the known error says. Those of linear gold(I) were 11 to 38% too small, and those of square-planar gold(III) up to 1.9 mm/s off, most of all where the measured one is near zero.", "At Ra1 and Ra2, a coarser mesh of k-points may change the gradient by up to a quarter, or by 0.04 × 10²¹ V/m² where it is small.", "Where the asymmetry is near 1, Vzz's sign and axis say little.", "The remaining notes are on the crystal's structure and ground state.", "The crystal's relaxation moved far from the starting structure."]}, "run_times": {"this_property": ["r²SCAN single point with electric field gradients (7 atoms, 1,296 k-points): 2.2 min on 16 vCPUs (Intel Xeon).", "r²SCAN single point with electric field gradients on a coarser k-mesh as a check (7 atoms, 648 k-points): 2.7 min on 4 vCPUs (Intel Xeon).", "r²SCAN single point (7 atoms, 288 k-points): 79 s on 16 vCPUs (Intel Xeon).", "Together these used 67 vCPU-minutes."]}}